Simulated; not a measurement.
{"formula": "V4WRu5", "space_group": "P4/mmm", "property": "magnetic ground state among collinear orders", "method": {"name": "r²SCAN", "program": "dft", "known_error": "On metals of V to Ni other than oxides and halides in our tests, it told rightly whether a magnet has a net moment or is an antiferromagnet in 82 of 96, made strong magnets' net moments 14% too large on average, and gave moments to 13 of 22 that have no magnetic order. Its competing phases and elements may have used any of our builds. Put on one zero, their energies agreed within 0.13 meV per atom in nine of ten, but about one magnetic run in fifty ended in another state."}, "notes": ["The moments are spins alone, and a site's is that within a sphere whose radius is about 0.4 of its atom's shortest bond.", "A label such as V1 counts that element's sites, in the structure's order.", "The values with spin–orbit coupling rest on a further run, with no atom moved and the spins started along c. All the others leave it out.", "The polarisation is averaged over about 0.1 eV.", "Moments that are too large can reverse the polarisation's sign, as they do in iron.", "In our tests r²SCAN made most magnetic metals' net moments too large, a few by over half. A weak moment can be several times too large, and even a large one may not be real."], "caution": "Some of these results are doubtful; see the notes after them.", "structure": {"cell": {"a": 2.934, "c": 15.884}, "sites": [["V", "2g", 0, 0, 0.2082], ["V", "2g", 0, 0, 0.4032], ["W", "1a", 0, 0, 0], ["Ru", "1d", 0.5, 0.5, 0.5], ["Ru", "2h", 0.5, 0.5, 0.1189], ["Ru", "2h", 0.5, 0.5, 0.3072]], "relaxed_in": "r²SCAN", "starting_structure": "a calculated one from the Alexandria database"}, "values": {"magnetic_order": "ferromagnetic", "kind_of_order_is_decided_in_this_method": false, "net_moment_μB_per_formula_unit": 2.35, "magnetisation_T": 0.2, "site_moments_μB": {"V1": 0.52, "V2": 0.77, "Ru1": -0.11, "Ru2": -0.1, "Ru3": -0.1}, "spin_polarisation_at_fermi_level_percent": 61, "with_spin_orbit": {"sizes_of_spin_moments_μB": {"V": {"from": 0.54, "to": 0.77}}, "net_spin_moment_μB_per_formula_unit": 2.36}, "without_it_on_the_same_k_points": {"sizes_of_spin_moments_μB": {"V": {"from": 0.54, "to": 0.77}}, "net_spin_moment_μB_per_formula_unit": 2.37}, "list_of_orders": [{"order": "parallel spins", "energy_meV_per_magnetic_atom": 0}, {"order": "spins opposed in none of the V2–V2 pairs at 3.08 Å, none of the V1–V2 pairs at 3.10 Å and all of the V1–V1 pairs at 6.61 Å", "energy_meV_per_magnetic_atom": 2.3}, {"order": "spins opposed in all of the V2–V2 pairs at 3.08 Å, none of the V1–V2 pairs at 3.10 Å and none of the V1–V1 pairs at 6.61 Å", "energy_meV_per_magnetic_atom": 4.5}]}, "ground_state": {"method": "r²SCAN", "program": "dft", "energy_above_hull_meV_per_atom": 68}, "notes_on_the_results": {"notes": ["By their coarse meshes of k-points, the list's energies can be several meV off.", "The magnetic order is undecided, since the lowest states are too close to rank with confidence. One of them has opposed spins and no net moment, and the values are for another.", "This is the lowest state found from 28 collinear starts. The list's distances and energies, per V, are from rougher runs with fewer k-points, on the structure relaxed from parallel spins. With the two compared states relaxed and with the full k-points, the best other state lies 2.1 meV per V higher. The list leaves out further states, from +5.8 up."]}}